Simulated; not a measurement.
{"formula": "Th4Sb2AsP", "space_group": "P2/m", "property": "Mössbauer parameters", "of": {"nucleus": "121Sb"}, "method": {"name": "r²SCAN+rVV10", "program": "dft", "known_error": "In our tests its isomer shifts missed 16 measured ones by 0.5 mm/s on average, and its quadrupole couplings missed 83 measured ones of various elements, three of them Sb's, by 10% in the median."}, "notes": ["The parameters are for atoms at rest. Velocities are for the γ ray of 37.13 keV. The coupling is eQVzz, for the ground level's tabulated quadrupole moment Q of −543 mb (Stone, IAEA, INDC(NDS)-0833, 2021). A site's number counts its element's sites in the structure's order.", "The isomer shift is against InSb, from the density at the nucleus by a straight line that is fitted to the measured shifts of 16 sites. In our tests that line put InSb itself at +0.47 mm/s, and not at zero. How well it ranks similar crystals hasn't been tested.", "Spin–orbit coupling is left out, which can move the gradients at and beside Th and Sb. In our tests it moved some heavy elements' by next to nothing, and Bi's in Bi₂Se₃ by over half."], "structure": {"cell": {"a": 7.474, "b": 4.307, "c": 7.6, "beta": 109.09}, "sites": [["Th", "2m", 0.247, 0, 0.7216], ["Th", "2n", 0.2667, 0.5, 0.2819], ["Sb", "1a", 0, 0, 0], ["Sb", "1e", 0.5, 0.5, 0], ["As", "1f", 0, 0.5, 0.5], ["P", "1g", 0.5, 0, 0.5]], "relaxed_in": "r²SCAN+rVV10", "starting_structure": "a calculated one from the Alexandria database"}, "values": {"sites": {"Sb1": {"isomer_shift_mm_per_s": 1.38, "quadrupole_coupling_mm_per_s": 0.37, "Vzz_1e21_V_per_m2": -0.84, "asymmetry": 0.07, "Vzz_axis": "at 47° to its shortest bond (to Th)"}, "Sb2": {"isomer_shift_mm_per_s": 1.38, "quadrupole_coupling_mm_per_s": 0.61, "Vzz_1e21_V_per_m2": -1.4, "asymmetry": 0.05, "Vzz_axis": "at 49° to its shortest bond (to Th)"}}, "mean_isomer_shift_mm_per_s": 1.38}, "ground_state": {"method": "r²SCAN+rVV10", "program": "dft", "energy_above_hull_meV_per_atom": 0, "magnetic_order": "none"}, "notes_on_the_results": {"notes": ["By Löwdin's projections, Sb1's valence shell holds 1.51 s and 3.81 p electrons, of which the p orbital along the axis of Vzz holds 1.26 electrons, and the two across it 1.27 each on average; Sb2's valence shell holds 1.48 s and 3.77 p electrons, of which the p orbital along the axis of Vzz holds 1.25 electrons, and the two across it 1.26 each on average. These counts move charge from anions to cations, so they compare only between sites with like neighbours, and to about 0.03 electron. In our tests an imbalance of under 0.2 electron followed the gradient poorly. In a few test crystals an s electron was worth about −19 mm/s of shift, and a p electron +1."]}, "run_times": {"this_property": ["r²SCAN+rVV10 single point with electric field gradients, 2 runs (8 atoms): 28 s (864 k-points) and 47 s (1,760 k-points) on 16 vCPUs (Intel Xeon).", "r²SCAN+rVV10 single point (8 atoms, 384 k-points): 21 s on 16 vCPUs (Intel Xeon).", "Together these used 26 vCPU-minutes."]}}